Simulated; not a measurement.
{"formula": "TiV3", "space_group": "Fm-3m", "property": "plasma frequency and Fermi velocity", "method": {"name": "r²SCAN", "program": "The DFT code and BoltzTraP2 26.3.1", "known_error": "In our tests on 28 metals, its plasma frequencies missed the measured ones by 13% in the median and were mostly too high, most of all in the magnets Fe and FeSn, at 1.7 and 2.6 times the measured."}, "notes": ["BoltzTraP2 interpolated the bands from 120 irreducible k-points. The sums over the Fermi surface are at 300 K, without spin–orbit coupling. The plasma frequency is Drude's, unscreened. All electrons are taken to have one mean free path λ, which isn't calculated. Correlations that make electrons heavier are left out.", "These are the figures of the magnetic order that is given, and can change much with that order.", "The remaining notes are on the crystal's structure and ground state.", "r²SCAN can give a metal moments that are too large, or that the real one lacks, and can choose the wrong order.", "r²SCAN's large moments on V made several metals' volumes over 5% too large in our tests."], "caution": "The crystal's structure or ground state is in some doubt; see the notes after the results.", "values": {"plasma_frequency_eV": 4.69, "rms_fermi_velocity_1e5_m_per_s": 3.2, "resistivity_times_mean_free_path_1e-16_ohm_m2": 7.85, "spin_polarisation_of_current_percent": 17}, "structure": {"cell": {"a": 6.2}, "sites": [["Ti", "4a", 0, 0, 0], ["V", "4b", 0.5, 0.5, 0.5], ["V", "8c", 0.25, 0.25, 0.25]], "relaxed_in": "r²SCAN", "starting_structure": "a calculated one from the Alexandria database"}, "ground_state": {"method": "r²SCAN", "program": "dft", "energy_above_hull_meV_per_atom": 21, "magnetic_order": "ferrimagnetic", "kind_of_order_is_decided_in_this_method": false}, "notes_on_the_results": {"notes": ["The mean plasma frequency is 3.59 eV for the majority spin and 3.02 eV for the minority spin, which add in squares. In these sums the two spins have 0.56 and 0.66 states per eV and atom, with root-mean-square velocities of 3.62 and 2.80 × 10⁵ m/s. With one relaxation time, the current's spin polarisation is 17%, in favour of the majority spin.", "The remaining notes are on the crystal's structure and ground state.", "The magnetic order is undecided, since most of the net moment is that of V spins, alone or in chains or layers, on which the other spins' couplings largely cancel, and no order was obtained that differs only in that these alternate."]}, "run_times": {"this_property": ["r²SCAN single point with band energies, 2 runs (4 atoms, 16×16×16 k-mesh, spin-polarised): 39 s (bands at 56 k-points) and 42 s (bands at 120 k-points) on 4 vCPUs (Intel Xeon).", "r²SCAN single point with band energies (4 atoms, 16×16×16 k-mesh, bands at 320 k-points, spin-polarised): 14 s on 16 vCPUs (Intel Xeon).", "BoltzTraP2, band interpolation and Boltzmann transport, 2 runs (4 atoms, 10 bands): 7 s (56 irreducible k-points) and 8 s (120 irreducible k-points) on 4 vCPUs (AMD EPYC).", "Together these used 10 vCPU-minutes."]}}